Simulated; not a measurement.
{"what": "the N 1s XPS line at a defect", "defect": "a dangling bond on N, backed by two Si and one Al", "place": "1.1 Å into the amorphous Si₃N₄ from interface 1, the metal face, (0001), of Al₀.₂₅Ga₀.₇₅N under Si₃N₄", "stack": "Si₃N₄ on the polar faces of Al₀.₂₅Ga₀.₇₅N", "series": ["XPS lines: the dangling bonds of one stack, in a stack of Si₃N₄ on the polar faces of Al₀.₂₅Ga₀.₇₅N", "XPS lines: the dangling bond left at site 154 in a stack of Si₃N₄ on the polar faces of Al₀.₂₅Ga₀.₇₅N, and in stacks of the same bonding, by the channel's share of Al"], "model": "The clean cell has 292 atoms and is 11.5 × 11.5 Å in the plane. It repeats 12 Å of Al₀.₂₅Ga₀.₇₅N and 11 Å of amorphous Si₃N₄, with no vacuum. In the plane the Al₀.₂₅Ga₀.₇₅N has r²SCAN's lattice constant of GaN (a = 3.184 Å). About a quarter of each plane's cations are Al, at random, but its band edges are an ordered alloy's. The film is one small network of about 3.0 g/cm³, which stands in for the glass. 10% of its atoms are H, which its band edges and permittivity leave out. Interface 1 has ten Ga–N and three Al–N bonds to the film. Interface 2 has seven N–Si bonds to the film, with three threefold N atoms left unbonded to it. Both faces' bonding was chosen by counting electrons, to fill every bond and to offset the crystal's polarisation. In r²SCAN the highest filled level, which lies mostly on N in the film, is 0.5 eV over the channel's valence edge. The cell has one twofold N atom, five fourfold N atoms and one fivefold Si atom. The cell has the bonds of a model of Si₃N₄ on the polar faces of GaN. That is one of 48 networks that were annealed by switching bonds under a model of springs, with 21 H atoms on chosen sorts of site. The learned potential PET-MAD relaxed the lowest, and r²SCAN chose among eight for a low energy, a clean gap, a small field in the channel and a usual density. The cell was aged until 47 anneals and pushes with PET-MAD proposed nothing that r²SCAN put 0.01 eV lower. r²SCAN then relaxed its atoms and its period. A real interface has many local structures, and this is only one.", "method": "XPS binding energies by ΔSCF in VASP 6.6.1, with plane waves to 420 eV and PAW potentials, in the screened hybrid HSE06, the meta-GGA r²SCAN and the GGA PBEsol, each self-consistent. A binding energy is the total energy with one core electron taken from one atom, less the ground state's, with the atoms held. The valence electrons relax about the hole. The hole is spherical and has no spin, and the other core electrons are frozen, so there are no multiplets, spin–orbit splittings, satellites or widths. The structures were relaxed beforehand in our DFT code's HSE06. The runs have the one k-point (¼, ¼, ¼). The electron leaves the cell, and the hole's periodic images are removed by this study's own solution of Komsa and Pasquarello's model, with the layers' calculated optical permittivities. That leaves a lone hole at its nearest interface, with the thick layer on each side going on for ever, and with any layer of under 8.5 Å between them as it is. No layer has free carriers. The defect has the lowest form that a search found near its site, from starts that were built by rule or proposed by learned potentials. It's named as it was built, and its bonds show what it became. Only a few of the added and near atoms have a hole. Most near ones were picked for a bond to an added atom or for the largest change of their potential in our DFT code, so they aren't typical. Each charge has the spin that a search for lower electronic states found in our DFT code, and keeps it with the hole. Of the charges that stayed at the defect, those given are up to three that HSE06 has lowest as the Fermi level crosses the gap of Al₀.₂₅Ga₀.₇₅N, with the one at its top, and the neutral one of a bare O vacancy. None under −4 was tried, and those over +4 only for some impurities and added protons. The defect's own images are removed by that model too, with static permittivities, and its cell is lined up with the clean stack at the far atoms. The PAW files are Al_GW, Ga_d, H, N and Si_GW. VASP's warning from BRMIX comes once, as a charged cell's run starts from neutral atoms' densities, and is harmless there. Where mixing didn't settle, a run went on by direct minimisation, and any error from FEXCP is that first try's.", "known_errors": "Against measurements, this study's HSE06 values (r²SCAN's at metals) were off on average by 0.32 eV (28.4%) in 55 shifts of atoms at interfaces or defects (with the right sign in 50 of the 51 of 0.3 eV or more), 0.33 eV (12.1%) in 16 shifts between layers (with the right sign in 16 of the 16 of 0.3 eV or more) and 0.42 eV (42% of a typical shift of 1 eV) in 38 lines counted from another element's or from a metal's Fermi level. Our marks are 25% with nine right signs in ten for each of the first two groups, and 0.5 eV for the third. By those, the first misses. Without GeO₂'s values, whose miss led us to change Ge's PAW file, the first group was 0.29 eV (26.6%) off, and the first misses. 49 more measured values have no calculated one. A measured peak's assignment to a bonding is itself often inferred, and some were measured on another shell, as Ga's and Ge's 3d. As a test of the frozen core, HSE06's shifts between gas molecules were set against all-electron ΔSCF in PySCF: N 1s was, on average over 5 shifts, 0.07 eV (2%) off. In r²SCAN, a cell of twice the area moved six shifts in three clean stacks by up to 0.04 eV (4% of a shift of 1 eV), and a 4 × 4 mesh of k-points by up to 0.01. A shift between two layers includes this model's interface dipole. Its error can only be judged from the band offsets, which have the functional's own error too. In our DFT code's HSE06 its barrier for holes from Al₀.₂₅Ga₀.₇₅N into amorphous Si₃N₄, at its (0001) face, is 0.83 eV (19% of the latter layer's calculated gap) under one laboratory's measurement. Over this study's defects the size checks average 0.02, 0.03 and 0.07 eV at charges 0, ±1 and ±2 (about 9, 3 and 6% of the initial-state changes), though far-reaching forms have none. At ±3 and ±4, where few have one, the correction for the defect's images averages 0.4 eV (25%). No higher charge has one, so those are the least sure. ", "notes": ["With the defect in charge 0, the carrier's largest share is on N290, to which the missing atom wasn't bonded.", "An unpaired electron splits the lines of the atoms that it lies on, and the values are of the mean.", "No value is given where the hole pulls an empty level under the filled ones, and draws electrons into it, which sudden photoemission need not do. That is so in r²SCAN and PBEsol for N153 in charge 0 and N290 in charge 0.", "No value is given where it wasn't run, as r²SCAN's hole had drawn electrons into an empty level. That is so in HSE06 for N290 in charge 0."], "conventions": "A shift is positive where the binding energy is higher, and counts from a layer's mean line in the clean stack: N 1s from that of the Al₀.₂₅Ga₀.₇₅N. A mean line is that of the layer's regular inner atoms, with their mean initial state and the mean screening of up to three of them. A shift's initial-state part is that of the core's Kohn–Sham level in the ground state, and its final-state part is the rest, which comes from how the hole is screened. Each binding energy is calculated as a difference from the same line in a gas, and put on an absolute scale by the measured N 1s at 405.56 eV in NH₃ (as given in Huang, J. Chem. Theory Comput., 20, 7990, 2024). A shift uses no measured value. The valence edge of Al₀.₂₅Ga₀.₇₅N is its bulk's, at the layer's middle in the clean stack, in each functional's own bands, and a crystal's includes spin–orbit coupling. Its distance from this cell's last filled level is our DFT code's, with r²SCAN's for PBEsol. A measurement from the Fermi level is higher by that level's height over the edge. An IAO charge is an atom's charge in our DFT code's intrinsic atomic orbitals, in HSE06, without the hole. Atoms keep their numbers in the clean stack. A depth counts from the plane that divides two layers, which an interface's own atoms can lie on either side of. Interface 1 is the metal face, (0001), of Al₀.₂₅Ga₀.₇₅N under Si₃N₄. Interface 2 is the N face, (000-1), of Al₀.₂₅Ga₀.₇₅N under Si₃N₄. Added atoms follow the last. A change is an atom's binding energy with the defect, less its own in the clean stack. Places in Å count from the defect's centre, with z across the layers. A size check is what a cell of twice the area, relaxed again, would add to a line's initial-state part, going by the potential at that atom in our DFT code's HSE06. The values don't include it.", "mean_lines_of_the_clean_stack": [{"line": "N 1s", "layer": "Al₀.₂₅Ga₀.₇₅N", "inner_atoms": 45, "of_which_a_hole_counts_in_the_mean": 1, "shift_eV": "the zero", "N 1s binding energy from the valence edge of Al₀.₂₅Ga₀.₇₅N, eV": {"HSE06": 395.01, "r²SCAN": 395.48, "PBEsol": 395.91}, "standard_deviation_of_their_initial_state_shifts_in_PBEsol_eV": 0.23, "slope_of_the_layer's_initial_state_shifts_along_z_in_PBEsol_eV_per_nm": -0.14, "part of the line that is screening by the other layers, in the continuum model, eV": 0.01}, {"line": "N 1s", "layer": "amorphous Si₃N₄", "inner_atoms": 38, "of_which_a_hole_counts_in_the_mean": 3, "shift_eV": {"HSE06": 0.16, "r²SCAN": 0.19, "PBEsol": 0.14}, "N 1s binding energy from the valence edge of Al₀.₂₅Ga₀.₇₅N, eV": {"HSE06": 395.16, "r²SCAN": 395.67, "PBEsol": 396.05}, "standard_deviation_of_their_initial_state_shifts_in_PBEsol_eV": 0.32, "slope_of_the_layer's_initial_state_shifts_along_z_in_PBEsol_eV_per_nm": 0.28, "part of the line that is screening by the other layers, in the continuum model, eV": -0.02}], "the_same_atoms_in_the_clean_stack": [{"atom": "N153", "place": "1.2 Å into the amorphous Si₃N₄ from interface 1", "bonds_angstrom": {"H154": 1.032, "Si200": 1.855, "Si218": 1.87, "Al144": 2.041}, "iao_charge": -0.93, "N 1s shift, eV": {"HSE06": 1.54, "r²SCAN": 1.57, "PBEsol": 1.4}, "parts_of_PBEsol's_shift_eV": {"initial_state": 0.67, "final_state": 0.73}}, {"atom": "N290", "place": "1.1 Å into the amorphous Si₃N₄ from interface 1", "bonds_angstrom": {"Si200": 1.689, "Si214": 1.701, "Ga143": 1.918}, "bond_angles_degrees": [107, 119, 133], "iao_charge": -1.06, "N 1s shift, eV": {"HSE06": -0.42, "r²SCAN": -0.36, "PBEsol": -0.38}, "parts_of_PBEsol's_shift_eV": {"initial_state": -0.87, "final_state": 0.49}}], "with_the_defect": [{"charge": "0", "net_spin_moment_mu_B": 1, "hirshfeld_spins_in_dft's_HSE06": {"N153": 0.14, "N290": 0.54}, "Fermi levels at which our DFT code's HSE06 has it lowest of the charges that stayed at the defect, in eV over the valence edge of Al₀.₂₅Ga₀.₇₅N where that layer comes nearest, in a gap of 3.72 eV": [0.0, 1.22], "place": "1.1 Å into the amorphous Si₃N₄ from interface 1", "atoms_with_a_hole": [{"atom": "N153", "which": "0.0 Å from the defect's centre", "place": "1.1 Å into the amorphous Si₃N₄ from interface 1", "bonds_angstrom": {"Si200": 1.734, "Si218": 1.763, "Al144": 1.946}, "bond_angles_degrees": [115, 120, 124], "iao_charge": -1.04, "N 1s shift, eV": {"HSE06": -0.56}, "change_eV": {"HSE06": -2.1}, "size_check_eV": 0.02}, {"atom": "N290", "which": "2.6 Å from the defect's centre", "place": "1.1 Å into the amorphous Si₃N₄ from interface 1", "bonds_angstrom": {"Si214": 1.763, "Si200": 1.771, "Ga143": 1.976}, "bond_angles_degrees": [104, 120, 133], "iao_charge": -0.77, "size_check_eV": 0.0}], "near_atoms_angstrom": {"N153": [0.0, 0.0, 0.0], "Si200": [1.46, -0.74, 0.58], "Si218": [-1.56, -0.1, 0.82], "Al144": [-0.05, 0.8, -1.77], "N290": [1.16, -2.38, -0.01], "N240": [-2.39, 1.39, 0.34], "N269": [-1.17, -0.38, 2.55], "N131": [1.25, -0.33, -2.56], "N276": [-2.63, -1.28, 0.09], "N284": [1.7, -0.76, 2.28], "N238": [2.97, -0.16, -0.02], "Ga143": [0.83, -2.13, -1.94], "N126": [-1.8, 0.38, -2.39], "Al141": [-2.3, -1.34, -1.77], "Si213": [0.39, -0.48, 3.28], "N272": [1.72, 3.09, -0.04], "Ga147": [3.01, 0.17, -1.91]}, "PBEsol's initial-state changes of the near atoms' lines, with no hole, eV": {"N153 1s": -1.25, "Si200 2p": -0.23, "Si218 2p": -0.41, "Al144 2p": -0.24, "N290 1s": 0.81, "N240 1s": -0.04, "N269 1s": -0.13, "N131 1s": -0.13, "N276 1s": -0.13, "N284 1s": -0.07, "N238 1s": -0.01, "Ga143 2p": 0.0, "N126 1s": -0.15, "Al141 2p": -0.04, "Si213 2p": -0.09, "N272 1s": -0.1, "Ga147 2p": -0.05}}, {"charge": "−1", "net_spin_moment_mu_B": 0, "Fermi levels at which our DFT code's HSE06 has it lowest of the charges that stayed at the defect, in eV over the valence edge of Al₀.₂₅Ga₀.₇₅N where that layer comes nearest, in a gap of 3.72 eV": [1.23, 3.72], "place": "1.1 Å into the amorphous Si₃N₄ from interface 1", "atoms_with_a_hole": [{"atom": "N153", "which": "0.0 Å from the defect's centre", "place": "1.1 Å into the amorphous Si₃N₄ from interface 1", "bonds_angstrom": {"Si218": 1.739, "Si200": 1.751, "Al144": 1.9}, "bond_angles_degrees": [115, 120, 122], "iao_charge": -1.1, "N 1s shift, eV": {"HSE06": -1.12, "r²SCAN": -1.06, "PBEsol": -1.04}, "parts_of_PBEsol's_shift_eV": {"initial_state": -1.52, "final_state": 0.48}, "change_eV": {"HSE06": -2.66, "r²SCAN": -2.63, "PBEsol": -2.44}, "parts_of_PBEsol's_change_eV": {"initial_state": -2.19, "final_state": -0.25}, "size_check_eV": -0.01}, {"atom": "N290", "which": "2.7 Å from the defect's centre", "place": "1.1 Å into the amorphous Si₃N₄ from interface 1", "bonds_angstrom": {"Si214": 1.679, "Si200": 1.714, "Ga143": 1.911}, "bond_angles_degrees": [103, 120, 133], "iao_charge": -1.06, "N 1s shift, eV": {"HSE06": -1.19, "r²SCAN": -1.13, "PBEsol": -1.1}, "parts_of_PBEsol's_shift_eV": {"initial_state": -1.57, "final_state": 0.47}, "change_eV": {"HSE06": -0.78, "r²SCAN": -0.77, "PBEsol": -0.71}, "parts_of_PBEsol's_change_eV": {"initial_state": -0.7, "final_state": -0.01}, "size_check_eV": 0.0}], "near_atoms_angstrom": {"N153": [0.0, 0.0, 0.0], "Si218": [-1.54, -0.17, 0.78], "Si200": [1.41, -0.89, 0.53], "Al144": [-0.06, 0.72, -1.76], "N290": [1.12, -2.48, -0.02], "N240": [-2.43, 1.31, 0.32], "N269": [-1.2, -0.48, 2.53], "N131": [1.22, -0.43, -2.57], "N284": [1.67, -0.87, 2.26], "N276": [-2.63, -1.36, 0.08], "N238": [2.96, -0.25, -0.02], "N126": [-1.81, 0.29, -2.41], "Ga143": [0.8, -2.24, -1.89], "Al141": [-2.31, -1.44, -1.78], "Si213": [0.37, -0.58, 3.25], "N272": [1.7, 3.02, -0.06], "N132": [0.27, 2.51, -2.46]}, "PBEsol's initial-state changes of the near atoms' lines, with no hole, eV": {"N153 1s": -2.19, "Si218 2p": -0.9, "Si200 2p": -0.77, "Al144 2p": -0.72, "N290 1s": -0.7, "N240 1s": -0.53, "N269 1s": -0.51, "N131 1s": -0.5, "N284 1s": -0.51, "N276 1s": -0.64, "N238 1s": -0.47, "N126 1s": -0.48, "Ga143 2p": -0.43, "Al141 2p": -0.41, "Si213 2p": -0.46, "N272 1s": -0.51, "N132 1s": -0.37}}], "agreement_of_the_functionals_on_the_changes": {"margin": 0.1, "all methods": {"on_each_atom's_sign": {"agree": 2, "disagree": 0}, "on_each_pair's_order": {"agree": 1, "disagree": 0}}, "r²SCAN against HSE06": {"on_each_atom's_sign": {"agree": 2, "disagree": 0}, "on_each_pair's_order": {"agree": 1, "disagree": 0}, "mean_difference": 0.02, "mean_absolute_difference_as_percent_of_the_mean_size": 1.2, "mean_absolute_difference_in_changes_between_atoms_as_percent_of_their_mean_size": 1.1}, "PBEsol against HSE06": {"on_each_atom's_sign": {"agree": 2, "disagree": 0}, "on_each_pair's_order": {"agree": 1, "disagree": 0}, "mean_difference": 0.145, "mean_absolute_difference_as_percent_of_the_mean_size": 8.4, "mean_absolute_difference_in_changes_between_atoms_as_percent_of_their_mean_size": 8.0}}, "median minutes for one hole on 32 CPUs, with each functional starting from the last one's orbitals": {"PBEsol": 5.0, "r²SCAN": 6.3, "HSE06": 44.0}, "run_times": ["single points of the ground state in VASP, in PBEsol, then r²SCAN, then HSE06, 3 runs (291 to 292 atoms): 3,664 to 8,441 s each on 32 vCPUs (AMD EPYC, Intel Xeon).", "single points with a core hole in VASP, in PBEsol, then r²SCAN, then HSE06, 9 runs (291 to 292 atoms): 2,336 to 8,538 s each on 32 vCPUs (AMD EPYC, Intel Xeon).", "single points with a core hole in VASP, in PBEsol, then r²SCAN (291 atoms): 1,231 s on 32 vCPUs (Intel Xeon)."]}